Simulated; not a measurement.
{"formula": "TbCo2Ge2", "space_group": "I4/mmm", "property": "magnetic ground state among collinear orders", "method": {"name": "r²SCAN", "program": "our DFT code", "known_error": "On metals of V to Ni other than oxides and halides in our tests, it told rightly whether a magnet has a net moment or is an antiferromagnet in 82 of 96, made strong magnets' net moments 14% too large on average, and gave moments to 13 of 22 that have no magnetic order. Its competing phases and elements may have used one too. Put on one zero, their energies agreed within 0.13 meV per atom in nine of ten, but about one magnetic run in fifty ended in another state."}, "notes": ["The moments are spins alone, and a site's is that within a sphere whose radius is about 0.4 of its atom's shortest bond.", "Tb is calculated as trivalent, with its 4f electrons held in the core, so their moment and levels are left out. Its PAW file is pslibrary's, regenerated with an added f projector that was set by agreement with VASP.", "r²SCAN can give a metal moments that are too large, or that the real one lacks, and can choose the wrong order."], "caution": "Some of these results are doubtful; see the notes after them.", "structure": {"cell": {"a": 4.008, "c": 9.843}, "sites": [["Tb", "2a", 0, 0, 0], ["Co", "4d", 0, 0.5, 0.25], ["Ge", "4e", 0, 0, 0.3693]], "relaxed_in": "r²SCAN", "starting_structure": "a measured one from the Crystallography Open Database"}, "values": {"magnetic_order_without_4f_moments": "antiferromagnetic", "kind_of_order_is_decided_in_this_method": true, "net_moment_without_4f_moments_μB_per_formula_unit": 0.0, "site_moments_without_4f_moments_μB": {"Co": [0.93, -0.93]}, "list_of_orders": [{"order": "the ground state's order (spins opposed in half of the Co–Co pairs at 2.83 Å and all at 4.92 Å)", "energy_meV_per_magnetic_atom": -28}, {"order": "spins opposed in half of the Co–Co pairs at 2.83 Å and none at 4.92 Å", "energy_meV_per_magnetic_atom": -24}, {"order": "spins opposed in all of the Co–Co pairs at 2.83 Å and none at 4.92 Å", "energy_meV_per_magnetic_atom": -2.7}, {"order": "parallel spins (0.6 μB on Co)", "energy_meV_per_magnetic_atom": 0}]}, "measured": ["The measured magnetic order of its Tb atoms is antiferromagnetic, by neutron diffraction, at low temperature (quoted by Kong et al., arXiv:1311.3321, 2013). The calculation holds the 4f electrons of Tb in the core, and so leaves out their moments.", "A real order can be non-collinear, or repeat over a longer distance than any of the few arrangements that are calculated."], "ground_state": {"method": "r²SCAN", "program": "our DFT code", "energy_above_hull_meV_per_atom": 0}, "notes_on_the_results": {"notes": ["By their coarse meshes of k-points, the list's energies can be several meV off.", "Spins are opposed in half of the Co–Co pairs at 2.83 Å and in all at 4.01 Å.", "This is the lowest state found from 17 collinear starts. The list's distances and energies, per Co, are from rougher runs with fewer k-points, on one structure close to the final one. With the two compared states relaxed and with the full k-points, this state lies 31 meV per Co below the state without moments. The list leaves out further states, from +3.1 up.", "In its magnetic order, a distortion strains the crystal by up to 1.1%, which is averaged out in the structure that is given."]}}